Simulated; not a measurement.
{"step": "Ti(CH3)Cl3* → TiCl3* + CH3*", "covered_by": "Ti*, 24 in the cell, or 17.6 a nm²", "face": "C54-TiSi₂(111)", "about": "Part of a network of reactions for the thermal atomic layer deposition of TiSi2 on itself. The slab was cut from the crystal at rev-vdW-DF2's lattice (a = 4.805, b = 8.267, c = 8.541 Å), and is 6.9 Å thick, with its lowest 42% of atoms held and Si outermost. In rev-vdW-DF2 it had the lowest surface energy of 26 endings of 9 low-index faces that aren't polar, each in its smallest cell, at chemical potentials midway between those of the film's equilibria with its two neighbouring solids. In rev-vdW-DF2's tests of this slab with Cl, CO and an adatom, a finer k-mesh than the energies' moved an energy of adsorption by up to 0.01 eV (1.1%), a wider cell (where the site was the same) by 0.006 eV (0.5%), and more held layers by 0.04 eV (3.5%), where the percentages are of those energies' mean size. The film is taken to be this form of the crystal, though it may grow in another, or be amorphous.", "method": "Plane-wave PAW DFT in our DFT code. rev-vdW-DF2 made the structures and vibrations, from starts that learned potentials proposed, and r²SCAN+rVV10, optB88-vdW and RPBE are single points on those structures. optB88-vdW is close kin to rev-vdW-DF2, so their agreement shows little. RPBE has no dispersion, so it binds large fragments too weakly, to the slab and to each other. A star marks what is adsorbed. Energies are electronic, with no zero-point energy unless they say so. PET-MAD ran with D3 dispersion. The slab is Ti24Si48, with its lowest 30 atoms held, in a cell of 1.36 nm² by 25 Å, with a dipole correction. Its k-mesh is 2×2 shifted for structures and 3×3 for energies, which are extrapolated from a Gaussian smearing of 0.2 eV. Each energy had a search for lower electronic states. rev-vdW-DF2's also tested for a magnet, and the other methods have spin only where it found one. In a bond or a structure the slab's atoms are marked (s) and the layer's (l), and z is from the slab's highest atom under the layer alone. Atoms count as bonded within 1.22 times the sum of their covalent radii plus 0.1 Å, and hollows of different stacking aren't told apart. Wavenumbers are with the slab held still, so by the reduced mass the stretch of a bond to one of its atoms is too low, by up to about half where that atom is much the lighter. The layer is held still too, so the stretch of a heavy atom's bond to one of its light atoms can be several times too low. The layer serves as the surface. Its atoms stay near their places in the lowest arrangement found in which all touch the slab, and none of the slab's moves by over about 1.8 Å. Each energy is taken against that layer alone. Whatever the equation names is added to the whole layer. Whether such a layer would form, or last at a process's temperature, isn't tested here. Each reactant and product is at its lowest found, in a cell of its own with the whole layer.", "the_layer_alone_in_rev-vdW-DF2": {"copies_by_their_bonds": {"Ti to 2 Si": 6, "Ti to 1 Si": 6, "Ti to 4 Si and 2 Ti": 6, "Ti to 3 Si and 1 Ti": 6}, "contacts_of_bonding_length_between_copies": {"Ti–Ti": 78}, "it_rebuilds_the_face": "It moves atoms of the slab by up to about 0.9 Å."}, "search": "The learned potential PET-MAD began 18 scans and 40 guesses with the bonds half made, and refined the lowest. DFT tried 2 of its lowest paths, and a lower one may exist. Moves between sites are taken to be faster than the step.", "known_errors": ["Against 15 barriers of small molecules on Ru, Rh, Ir and NiAl, derived from measurements (three are those of functionals that match molecular beams, one of them RPBE), the mean absolute error was 0.41 eV (46% of the mean size) in rev-vdW-DF2, 0.50 (55%) in r²SCAN+rVV10, 0.35 (39%) in optB88-vdW and 0.16 (18%) in RPBE. On average rev-vdW-DF2 put the 7 from the gas 0.56 eV (77%) too low, the 5 splittings on the surface 0.29 eV (31%) too low and the 3 recombinations 0.28 eV (22%) too high. In rev-vdW-DF2, 29 differences between them of over 0.2 eV (0.87 on average) were 58% off, and 86% had the right sign. So rev-vdW-DF2 missed our pass mark (0.2 eV and 25%, with differences under 50% off and 85% right in sign). RPBE met it. Trends between faces are barely tested. No measured case had a halogen, a precursor or a large ligand, or was on Mo or a silicide.", "In all 26 whole reactions that were checked against tabulated enthalpies (of metal halides, carbonyls and RuO₄), all four methods put the way from the gaseous precursor to the film too far uphill, by a mean 1.6 to 1.9 eV a molecule (47% to 57% of the mean size). Their spread doesn't show this error, and how it's shared among the steps is unknown.", "That check is of clean faces. Among spectators only two values were checked, water's binding among O on Ru and CO's barrier to burning among O on Rh (with 0.44 of a layer, against the measured 0.5), and the mean absolute error was 0.18 eV (20% of the mean size) in rev-vdW-DF2, 0.33 (37%) in r²SCAN+rVV10, 0.18 (21%) in optB88-vdW and 0.27 (30%) in RPBE. These are too few for a pass.", "A lower arrangement may exist. A fragment that is no step's reactant has seldom had such a start.", "Of 161 random states and tops on covered faces, a search twice as long from another seed found one lower by over 0.1 eV for 29 (18%), by 1.12 eV at most, and only a higher one for 25. It found one for 1 of the 2 that had none.", "In 14 random cases with no spin in the narrower cells, VASP's r²SCAN+rVV10 gave the saddles' heights over their two ends within 0.008 eV of this program's on average (1.0% of their mean size), and 0.04 eV at worst."], "outcome": "The top is a saddle that was converged on DFT's forces, with a negative curvature along its mode. DFT relaxations from its two sides gave the structures before and after it. Those could stop at 0.05 eV/Å, so either may be a shelf and no true minimum.", "top_above_the_reactants_eV": {"covered": {"rev-vdW-DF2": 0.73, "r²SCAN+rVV10": 0.77, "optB88-vdW": 0.72, "RPBE": 0.7, "range": "0.07 eV, 10% of their mean size (0.05 eV without RPBE)"}}, "top_above_the_free_molecule_eV": {"covered": {"rev-vdW-DF2": -4.79, "r²SCAN+rVV10": -4.92, "optB88-vdW": -4.78, "RPBE": -2.94, "range": "1.98 eV, 45% of their mean size (0.14 eV without RPBE)", "signs": "agree"}, "clean": {"rev-vdW-DF2": -0.95, "r²SCAN+rVV10": -0.93, "optB88-vdW": -0.94, "RPBE": 0.51}}, "rise_of_the_top_from_the_clean_face_eV": {"rev-vdW-DF2": -3.84, "r²SCAN+rVV10": -3.99, "optB88-vdW": -3.85, "RPBE": -3.46, "range": "0.53 eV, 14% of their mean size (0.15 eV without RPBE)", "signs": "agree"}, "rates": {"about": "By transition-state theory, at kT/h over the highest in free energy of the top and the two sides, with no tunnelling, diffusion or count of equivalent paths. Where two fragments meet, a constant is per site, and is to be multiplied by both coverages. The adsorbate's atoms vibrate harmonically on a rigid slab, with imaginary modes and those under 50 cm⁻¹ raised to that, which understates the entropy of what is loosely bound. They leave out the layer's own vibrations and the entropy of its arrangements. The products apart have no energy here, so no rise to them is counted.", "°C": [200, 300, 400], "forward": {"rev-vdW-DF2_zero_point_change_to_the_top_eV": -0.04, "rev-vdW-DF2_prefactor_over_the_top_at_300_°C_per_s": "1.1e+13", "log10_rate_constant_per_s": {"rev-vdW-DF2": [5.6, 6.9, 7.9], "r²SCAN+rVV10": [5.2, 6.6, 7.6], "optB88-vdW": [5.7, 7.0, 8.0], "RPBE": [6.0, 7.2, 8.1], "range": [0.8, 0.6, 0.5], "range_without_RPBE": [0.5, 0.4, 0.4]}}, "from_the_gas": {"about": "Of an ideal gas that is trapped at every collision, and then either leaves or takes this step, on 15 sites a nm².", "collisions_per_site_and_s_at_10_Pa": [6200.0, 5600.0, 5200.0], "log10_chance_per_collision": {"rev-vdW-DF2": [0.0, 0.0, 0.0], "r²SCAN+rVV10": [0.0, 0.0, 0.0], "optB88-vdW": [0.0, 0.0, 0.0], "RPBE": [0.0, 0.0, 0.0], "range": [0.0, 0.0, 0.0], "range_without_RPBE": [0.0, 0.0, 0.0]}}}, "in_rev-vdW-DF2": {"apart": {"Ti(CH3)Cl3*": "Ti to 6 Ti; C to 1 Ti; Cl to 2 Ti (×2); Cl to 4 Ti", "CH3*": "C to 2 Ti"}, "along_the_path": {"before": {"eV_against_the_top_on_the_structures_mesh": -0.61, "parting_Ti1–C2_Å": 2.38, "bonded": "Ti to 6 Ti; C to 2 Ti; Cl to 4 Ti; Cl to 1 Ti; Cl to 2 Ti"}, "top": {"eV_against_the_top_on_the_structures_mesh": 0.0, "parting_Ti1–C2_Å": 3.4, "bonded": "Ti to 5 Ti; C to 2 Ti; Cl to 4 Ti; Cl to 1 Ti; Cl to 2 Ti"}, "after": {"eV_against_the_top_on_the_structures_mesh": -0.3, "parting_Ti1–C2_Å": 3.8, "bonded": "Ti to 6 Ti; C to 3 Ti; Cl to 4 Ti; Cl to 1 Ti; Cl to 2 Ti"}}, "at_the_top": {"bonds_to_the_slab_Å": {"Ti1–Ti(l)": [2.55, 2.77, 2.91, 2.99, 3.09], "C2–Ti(l)": [2.3, 2.31], "Cl6–Ti(l)": [2.52, 2.61, 2.67, 2.87], "Cl7–Ti(l)": [2.4], "Cl8–Ti(l)": [2.53, 2.53]}, "own_bonds_Å": {"C2–H3": 1.1, "C2–H4": 1.12, "C2–H5": 1.11, "Ti1–Cl6": 2.57, "Ti1–Cl7": 2.45, "Ti1–Cl8": 2.52}, "bader_charge_e": -2.29, "bader_charges_e": {"Ti1": 0.7, "C2": -0.61, "H3": -0.02, "H4": -0.03, "H5": -0.02, "Cl6": -0.84, "Cl7": -0.72, "Cl8": -0.76}, "work_function_eV": {"the_layer_alone": 3.52, "with_it": 3.73}, "moment_of_the_cell_μB": {"the_layer_alone": 4.54, "with_it": 0.94}, "wavenumbers_cm-1": "156i 72 95 108 120 139 149 168 183 186 187 203 238 242 288 332 388 527 1175 1304 1355 2735 2852 2909", "structure_Å": "Ti1 0.00 0.00 3.23; C2 -1.50 -3.02 3.73; H3 -1.92 -4.03 3.87; H4 -2.34 -2.31 3.94; H5 -0.81 -2.85 4.58; Cl6 2.09 -1.45 3.59; Cl7 -1.87 0.46 4.74; Cl8 1.55 1.79 4.11; Ti(l) 0.75 1.90 1.71; Ti(l) 0.42 -2.97 2.47; Ti(l) -2.77 0.89 2.56; Ti(l) -1.20 0.17 0.58; Ti(l) 1.57 -0.75 1.07; Ti(l) -2.26 -2.11 1.74; Ti(l) 3.67 -2.18 1.65; Ti(l) 3.29 0.92 2.50"}}, "doubts": ["Some of these results are doubtful; see the notes after them."], "notes_on_the_results": {"doubts": ["Ti(CH3)Cl3* had the program's warning on its electronic state: changed order.", "On PET-MAD 60 of 112 starts of Ti(CH3)Cl3* broke up, so it may split as it lands. Its state is only the lowest that stayed whole.", "CH3* had the program's warning on its electronic state: changed order.", "The clean face's top moves an atom of the slab by 0.83 Å, so it doesn't simply lie on the face as that was cut."]}, "run_times": ["a search for a fragment's layers with the learned potential PET-MAD (104 atoms): 3,936 s on 16 vCPUs (AMD EPYC).", "anneals by molecular dynamics, and relaxations with a learned potential, and not DFT (96 atoms): 111 s on one shared H100.", "relaxations with a learned potential, and not DFT (96 atoms): 1 s on one shared H100.", "rev-vdW-DF2 relaxation of a slab in our DFT code, 5 runs (96 atoms): 204 to 412 s each on 16 vCPUs (AMD EPYC).", "rev-vdW-DF2 single point on a slab in our DFT code, with a search for lower electronic states, 3 runs (96 atoms): 204 to 1,617 s each on 16 vCPUs (AMD EPYC, Intel Xeon).", "a search for a fragment's poses with the learned potential PET-MAD (104 atoms): 2,178 s on 16 vCPUs (Intel Xeon).", "a search for a step's saddles with the learned potential PET-MAD (104 atoms): 779 s on 16 vCPUs (AMD EPYC).", "rev-vdW-DF2 search for a saddle and its ends in our DFT code, with the learned potential PET-MAD choosing the steps (104 atoms): 13,397 s on 16 vCPUs (AMD EPYC).", "r²SCAN+rVV10 single point on a slab in our DFT code, with a search for lower electronic states (96 atoms): 794 s on 16 vCPUs (Intel Xeon).", "optB88-vdW single point on a slab in our DFT code, with a search for lower electronic states (96 atoms): 272 s on 16 vCPUs (AMD EPYC).", "RPBE single point on a slab in our DFT code, with a search for lower electronic states (96 atoms): 392 s on 16 vCPUs (Intel Xeon).", "rev-vdW-DF2 single point on a slab in our DFT code, with a search for lower electronic states (104 atoms): 910 s on 32 vCPUs (AMD EPYC).", "r²SCAN+rVV10 single point on a slab in our DFT code, with a search for lower electronic states (104 atoms): 605 s on 32 vCPUs (AMD EPYC).", "optB88-vdW single point on a slab in our DFT code, with a search for lower electronic states (104 atoms): 239 s on 32 vCPUs (AMD EPYC).", "RPBE single point on a slab in our DFT code, with a search for lower electronic states (104 atoms): 217 s on 32 vCPUs (AMD EPYC).", "rev-vdW-DF2 force constants of an adsorbate by finite differences in our DFT code, 2 runs (104 atoms): 904 to 982 s each on 16 vCPUs (AMD EPYC)."]}